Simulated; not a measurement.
{"formula": "Ce4O4S3", "space_group": "Pbam", "property": "electric field gradients and quadrupole couplings", "method": {"name": "r²SCAN", "program": "dft", "known_error": "In our tests on 74 crystals, none a known magnet or with a U, 83 quadrupole couplings lay typically 10% from the measured ones, but small ones can be far off, and in four salts with nearly degenerate d orbitals Fe's Mössbauer splittings were mostly 1.6 to 3 times too large."}, "notes": ["The gradients are for atoms at rest. Vzz is the tensor's principal value of largest size. A coupling is the size of eQVzz/h, for the isotope's tabulated quadrupole moment Q (Stone, IAEA, INDC(NDS)-0833, 2021). A site's number counts its element's sites in the structure's order.", "Spin–orbit coupling is left out, which can move the gradients at and beside Ce. In our tests it moved some heavy elements' by next to nothing, and Bi's in Bi₂Se₃ by over half.", "The remaining notes are on the crystal's structure and ground state.", "r²SCAN leaves the 4f electron of trivalent Ce at the Fermi level, which can make an insulator a metal. A partly filled 4f shell has several states in r²SCAN, and a calculation can end in one that is up to 0.1 eV per atom above the lowest.", "Without a U, r²SCAN can turn an insulating oxide or halide with moments into a metal.", "r²SCAN can give a metal moments that are too large, or that the real one lacks, and can choose the wrong order."], "caution": "Some of these results are doubtful; see the notes after them.", "values": {"sites": {"Ce1": {"Vzz_1e21_V_per_m2": null}, "Ce2": {"Vzz_1e21_V_per_m2": null}, "O1": {"Vzz_1e21_V_per_m2": 0.91, "asymmetry": 0.09, "isotope": "17O", "quadrupole_coupling_size_MHz": 0.565, "highest_NQR_line_MHz": 0.169}, "O2": {"Vzz_1e21_V_per_m2": -0.56, "asymmetry": 0.85, "Vzz_axis": "towards a neighbouring Ce", "isotope": "17O", "quadrupole_coupling_size_MHz": 0.346, "highest_NQR_line_MHz": 0.094}, "S1": {"Vzz_1e21_V_per_m2": 1.56, "asymmetry": 0.02, "isotope": "33S", "quadrupole_coupling_size_MHz": 2.61, "highest_NQR_line_MHz": 1.31}, "S2": {"Vzz_1e21_V_per_m2": -0.72, "asymmetry": 0.54, "isotope": "33S", "quadrupole_coupling_size_MHz": 1.2, "highest_NQR_line_MHz": 0.628}}}, "structure": {"cell": {"a": 6.852, "b": 14.755, "c": 3.953}, "sites": [["Ce", "4g", 0.2084, 0.3418, 0], ["Ce", "4h", 0.2171, 0.5773, 0.5], ["O", "4g", 0.1188, 0.6221, 0], ["O", "4h", 0.1397, 0.4289, 0.5], ["S", "2a", 0, 0, 0], ["S", "4h", 0.0058, 0.2201, 0.5]], "relaxed_in": "r²SCAN", "starting_structure": "a measured one from the Crystallography Open Database"}, "ground_state": {"method": "r²SCAN", "program": "dft", "energy_above_hull_meV_per_atom": 0, "magnetic_order": "ferrimagnetic", "kind_of_order_is_decided_in_this_method": false}, "notes_on_the_results": {"notes": ["In 10²¹ V/m², Vzz comes out as +14.8 (asymmetry 0.04) at Ce1 and −12.1 (asymmetry 0.74) at Ce2. That isn't given as a value, since the f shell may be partly filled, and this calculation can't be relied on for which of its orbitals are filled.", "By Löwdin's projections, O1's p orbital along the axis of Vzz holds 1.63 electrons, and the two across it 1.58 each on average; O2's p orbital along the axis of Vzz holds 1.63 electrons, and the two across it 1.61 each on average. These counts move charge from anions to cations, so they compare only between sites with like neighbours, and to about 0.03 electron. In our tests an imbalance of under 0.2 electron followed the gradient poorly.", "At S1 and S2, a coarser mesh of k-points may change the gradient by up to a quarter, or by 0.04 × 10²¹ V/m² where it is small.", "The gradients are those of the magnetic state, whose order, uneven filling of the orbitals or slight distortion can give a site a gradient or an asymmetry that the structure's symmetry forbids. Where it makes a site's atoms differ, the largest is given. Vzz runs from +0.86 to +0.91 at O1, from −0.56 to −0.50 at O2, from +13.8 to +14.8 at Ce1 and from −0.72 to +0.47 at S2. An NQR line leaves out the hyperfine field of that order, which would split it.", "Where the asymmetry is near 1, Vzz's sign and axis say little.", "The remaining notes are on the crystal's structure and ground state.", "The magnetic order is undecided, since the lowest states are too close to rank with confidence."]}, "run_times": {"this_property": ["r²SCAN single point with electric field gradients, with its SCF unconverged, 2 runs (22 atoms, 462 k-points, spin-polarised): 16 to 27 min each on 16 vCPUs (AMD EPYC).", "r²SCAN single point with electric field gradients (22 atoms, 462 k-points, spin-polarised): 37 min on 32 vCPUs (AMD EPYC).", "r²SCAN single point with electric field gradients (22 atoms, 240 k-points, spin-polarised): 39 min on 16 vCPUs (AMD EPYC).", "r²SCAN single point (22 atoms, 288 k-points, spin-polarised): 34 min on 16 vCPUs (AMD EPYC).", "Together these used 51 vCPU-hours."]}}